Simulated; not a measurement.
{"compound": "Ti(C3H9SSi)2(C5H5)2", "formula": "C16H28S2Si2Ti", "g_per_mol": 388.6, "ligands_with_charges_guessed_from_their_bond_lengths": {"C3H9SSi": "C[Si](C)(C)[S-], bound by 1 S", "C5H5": "c1cc[cH-]c1, bound by 5 C"}, "crystal": "The start is a measured structure (at 173 K, Komuro et al., 2004, doi:10.1039/b316567a; COD 7013950). As it's used here, it's in P2_1/c and is made of molecules, with 8 C16H28S2Si2Ti in a primitive cell.", "method": "Plane-wave PAW DFT in VASP 6.6.1, at 520 eV, without spin–orbit coupling. rev-vdW-DF2 relaxed the crystal, with its cell and in its starting symmetry unless a mode at Γ proved clearly unstable, and the free molecule. r²SCAN-D4, r²SCAN+rVV10 and, in all but the dearest crystals, PBE0-D4 are single points on those structures. The compound is taken to stay this crystal and to evaporate whole: melting, other crystal forms, the loss of a ligand and decomposition weren't calculated, so a value doesn't show that it can be sublimed. Each molecule is in a cube that keeps it over 9 Å from its images, with a dipole correction. The crystal's k-mesh is 2×1×1 for its energies, in a primitive cell of 13.6×16.0×18.6 Å, and repeats over at least 10.5 Å for its relaxation. PBE0's exact exchange is cut off at 7 Å in both phases. No larger or smaller molecule was tried in the vapour. Its vibrations weren't calculated, so it has no vapour pressure, and the crystal's stability is untested.", "known_errors": ["In a check against measurements, rev-vdW-DF2 met our marks for enthalpies and temperatures, but missed our mark for changes between like compounds. They're mostly halides, carbonyls, cyclopentadienyls and β-diketonates, with no amide or alkoxide. Some vibrations, single points and gases' shapes were redone after its first scores.", "On 69 measured crystals the enthalpy's mean error was 13% in rev-vdW-DF2, 13% in r²SCAN-D4, 19% in r²SCAN+rVV10 and 11% in PBE0-D4, with biases of +8%, +3%, +17% and +3%. Part of that is the measurements', as two of one compound differ by 13% on average, in the 39 that have several. In rev-vdW-DF2 the change between 92 like pairs was off by 14 kJ/mol (81% of its mean size), with the right sign in 40 of the 53 changes of 10 kJ/mol or more.", "On 29, the kelvins at which a measured pressure is reached were off by 8%, 12%, 8% and 12%, in that order of methods, and the pressures by a mean 1.0, 1.6, 1.0 and 1.7 powers of ten. For the 16 metal-organics, hypothetical packings included, log10 of the calculated pressure over the measured one averaged +1.2, +1.9, +0.1 and +2.4, and 9 M(acac)3's entropies of sublimation were 12 to 20% too high, which r²SCAN+rVV10's high enthalpies offset.", "Hypothetical packings were off by 24% in 25 enthalpies and 15% in 6 temperatures, in rev-vdW-DF2. The worst temperature, ZrBr4's, was off by -44%.", "A second DFT program, our DFT code, repeated 44 early crystals' static energies on the same structures. It differed by a mean 1.5% in r²SCAN+rVV10, but was always lower in rev-vdW-DF2: by 4 to 7% for compounds with carbon, and by up to 18% for halides.", "In small crystals, 680 eV (six tested) or finer grids (five) moved the static energies by 0.6% at most. Another 3 Å on the least vacuum and the mesh's least repeat (eleven) moved them by up to 0.3%, or 2% in SbI3. A larger cell for the vibrations moved six crystals' entropies by up to 1.6%, and their lowest optical modes by up to 7%, but in 39 whose first cell had forces of over 0.04 eV/Å it moved the entropy by up to 6%, and in 17 of those a low mode by 10 to 58%. ", "For a random 30 early molecules of over 35 atoms, a longer search of the gas's shapes, from another seed, gained at most 0.6 kJ/mol (0.3% of the static energy). "], "spin": {"net_unpaired_electrons": "0", "about": "The lowest that was found in r²SCAN, for the molecule in its starting shape. It's held in both phases, with the crystal's molecules parallel.", "others_in_kJ_per_mol_above_it": {"2": 180}}, "sublimation": [{"change": "Ti(C3H9SSi)2(C5H5)2, crystal → Ti(C3H9SSi)2(C5H5)2, gas", "static_energy_kJ_per_mol": {"rev-vdW-DF2": 140.9, "r²SCAN-D4": 120.6, "r²SCAN+rVV10": 138.6, "PBE0-D4": 122.0, "range": "20.3 kJ/mol, 16% of their mean size"}, "enthalpy_at_298_K_kJ_per_mol_guessed_as_2RT_less": {"rev-vdW-DF2": 135.9, "r²SCAN-D4": 115.6, "r²SCAN+rVV10": 133.7, "PBE0-D4": 117.0, "range": "20.3 kJ/mol, 16% of their mean size"}}], "parts_of_the_first_static_energy_kJ_per_mol": {"parting_the_rigid_molecules_in_rev-vdW-DF2": 145.8, "their_relaxing_in_the_gas_in_rev-vdW-DF2": -4.9, "the_D4_term_of_r²SCAN-D4": 81.5, "the_D4_term_of_PBE0-D4": 131.8}, "in_rev-vdW-DF2": {"mean_bonds_Å": {"measured": {"Ti–S": 2.425, "Ti–C": 2.389}, "relaxed_crystal": {"Ti–S": 2.425, "Ti–C": 2.401}, "gas": {"Ti–S": 2.416, "Ti–C": 2.407}}, "crystal": {"density_g_per_cm3": 1.317, "short_contacts_between_molecules_Å": {"S···H": 2.63, "C···H": 2.55, "H···H": 2.15}, "space_group": "P2_1/c", "hall_symbol": "-P 2ybc", "cell_Å_and_degrees": [16.024, 13.633, 18.576, 90.0, 105.086, 90.0], "fractional_sites": "Ti 0.1452 0.7300 0.5865; Ti 0.5699 0.9189 0.7254; S 0.2429 0.6528 0.5245; S 0.0580 0.8310 0.4865; S 0.5211 0.7674 0.6616; S 0.7226 0.9024 0.7293; Si 0.1993 0.5624 0.4264; Si 0.1172 0.9352 0.4280; Si 0.5358 0.7434 0.5501; Si 0.7901 0.7727 0.7794; C 0.0858 0.5891 0.3701; C 0.2792 0.5928 0.3712; C 0.2085 0.4273 0.4484; C 0.1903 0.8703 0.3790; C 0.0231 0.9904 0.3567; C 0.1767 0.0416 0.4833; C 0.0187 0.6329 0.5361; C 0.0855 0.5673 0.5701; C 0.0011 0.6934 0.5931; C 0.1109 0.5875 0.6478; C 0.0567 0.6639 0.6619; C 0.2292 0.7600 0.7103; C 0.1698 0.8392 0.6888; C 0.2880 0.7634 0.6655; C 0.1935 0.8923 0.6317; C 0.2655 0.8448 0.6161; C 0.5556 0.6082 0.5458; C 0.6292 0.8112 0.5292; C 0.4323 0.7704 0.4781; C 0.7312 0.6544 0.7477; C 0.8911 0.7740 0.7455; C 0.8233 0.7756 0.8844; C 0.5986 0.0790 0.6858; C 0.5184 0.0846 0.7039; C 0.5881 0.0165 0.6225; C 0.4590 0.0226 0.6541; C 0.5020 0.9827 0.6027; C 0.4875 0.9450 0.8143; C 0.5727 0.9816 0.8456; C 0.4932 0.8424 0.8063; C 0.6303 0.9009 0.8578; C 0.5817 0.8149 0.8328; H 0.0718 0.6684 0.3670; H 0.0771 0.5603 0.3129; H 0.0376 0.5522 0.3934; H 0.3455 0.5766 0.4041; H 0.2660 0.5493 0.3193; H 0.2766 0.6710 0.3562; H 0.1628 0.4019 0.4795; H 0.1939 0.3856 0.3956; H 0.2743 0.4078 0.4805; H 0.1545 0.8104 0.3443; H 0.2125 0.9230 0.3428; H 0.2469 0.8373 0.4183; H 0.0469 0.0363 0.3173; H 0.9857 0.0374 0.3853; H 0.9795 0.9341 0.3246; H 0.1922 0.0938 0.4432; H 0.2382 0.0218 0.5233; H 0.1355 0.0804 0.5133; H 0.9879 0.6388 0.4769; H 0.1139 0.5118 0.5419; H 0.9537 0.7524 0.5846; H 0.1616 0.5491 0.6889; H 0.0588 0.6953 0.7161; H 0.2285 0.7065 0.7535; H 0.1166 0.8573 0.7128; H 0.3408 0.7129 0.6666; H 0.1603 0.9567 0.6038; H 0.2974 0.8643 0.5730; H 0.6124 0.5842 0.5895; H 0.4994 0.5659 0.5518; H 0.5666 0.5899 0.4910; H 0.6106 0.8848 0.5061; H 0.6837 0.8187 0.5792; H 0.6515 0.7695 0.4867; H 0.3788 0.7289 0.4907; H 0.4389 0.7469 0.4229; H 0.4143 0.8484 0.4732; H 0.7733 0.5924 0.7730; H 0.7161 0.6471 0.6866; H 0.6699 0.6484 0.7636; H 0.9300 0.8401 0.7653; H 0.8752 0.7729 0.6841; H 0.9313 0.7092 0.7668; H 0.7709 0.7551 0.9100; H 0.8463 0.8494 0.9044; H 0.8775 0.7241 0.9051; H 0.6581 0.1155 0.7149; H 0.5049 0.1272 0.7493; H 0.6385 0.9969 0.5958; H 0.3923 0.0082 0.6547; H 0.4732 0.9339 0.5569; H 0.4285 0.9883 0.7994; H 0.5909 0.0575 0.8598; H 0.4392 0.7937 0.7830; H 0.6996 0.9059 0.8812; H 0.6071 0.7409 0.8334"}, "gas": {"Ti(C3H9SSi)2(C5H5)2": {"search": "The learned potential OrbMol-v2 relaxed 32 shaken starts, with any groups turned, and no other isomer tried. DFT relaxed the shape that it has in the crystal's start, and the potential's lowest. They ended within 0.3 kJ/mol. One ring was then turned halfway to its next atom and it was relaxed again, which gained under 0.3 kJ/mol, if anything.", "ligand_atoms_at_bonding_distance": "Ti has 10 C and 2 S", "dipole_D": 2.35, "structure_Å": "Ti -0.910 0.472 -0.670; S -0.534 -1.748 0.186; S 1.045 1.588 0.228; Si 1.211 -2.887 -0.359; Si 1.477 1.476 2.333; C 2.689 -1.845 -0.883; C 1.644 -3.851 1.199; C 0.802 -4.148 -1.703; C 1.593 -0.301 2.931; C 3.174 2.281 2.475; C 0.301 2.430 3.461; C 0.663 0.548 -2.518; C -0.161 -0.580 -2.714; C -0.157 1.711 -2.593; C -1.495 -0.127 -2.897; C -1.480 1.292 -2.861; C -3.287 0.793 -0.550; C -2.655 2.038 -0.263; C -2.956 -0.109 0.483; C -1.960 1.903 0.963; C -2.125 0.573 1.416; H 2.754 -0.917 -0.293; H 3.616 -2.422 -0.732; H 2.644 -1.568 -1.947; H 0.785 -4.453 1.536; H 2.486 -4.536 1.001; H 1.930 -3.181 2.023; H 0.561 -3.695 -2.677; H 1.665 -4.818 -1.856; H -0.057 -4.766 -1.399; H 2.421 -0.820 2.421; H 1.795 -0.324 4.015; H 0.673 -0.871 2.730; H 3.529 2.249 3.519; H 3.141 3.334 2.156; H 3.912 1.761 1.846; H 0.753 2.474 4.467; H -0.687 1.959 3.567; H 0.157 3.467 3.119; H 1.726 0.539 -2.306; H 0.154 -1.616 -2.714; H 0.181 2.735 -2.457; H -2.365 -0.761 -3.055; H -2.340 1.942 -2.992; H -3.906 0.572 -1.415; H -2.711 2.945 -0.859; H -3.254 -1.152 0.541; H -1.378 2.682 1.441; H -1.677 0.131 2.302"}}}, "run_times": ["r²SCAN single point on a molecule, to choose its spin, in VASP, 2 runs (49 atoms): 85 to 132 s each on 16 vCPUs (AMD EPYC).", "rev-vdW-DF2 relaxation of a crystal and its cell in VASP, 2 runs (392 atoms): 4,886 to 10,976 s each on 32 vCPUs (AMD EPYC, Intel Xeon).", "single points on a crystal, up to r²SCAN+rVV10, in VASP (392 atoms): 2,795 s on 32 vCPUs (AMD EPYC).", "single points on a crystal, up to PBE0, in VASP (392 atoms): 19,063 s on 32 vCPUs (AMD EPYC).", "rev-vdW-DF2 single point on a molecule in its crystal's shape, in VASP, 2 runs (49 atoms): 138 to 185 s each on 16 vCPUs (AMD EPYC).", "a search of a molecule's shapes, with the learned potential OrbMol-v2 (49 atoms): 304 s on 8 vCPUs (AMD EPYC).", "rev-vdW-DF2 relaxation of a molecule in VASP, 3 runs (49 atoms): 1,464 to 4,014 s each on 16 vCPUs (AMD EPYC).", "single points on a molecule, up to r²SCAN+rVV10, in VASP (49 atoms): 444 s on 16 vCPUs (AMD EPYC).", "single points on a molecule, up to PBE0, in VASP (49 atoms): 376 s on 16 vCPUs (AMD EPYC)."]}